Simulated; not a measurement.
{"formula": "Ba2PtBi6", "space_group": "P-3m1", "property": "electric field gradients and quadrupole couplings", "method": {"name": "r²SCAN+rVV10", "program": "dft", "known_error": "These runs use's own PAW data, which differ from the ground state's."}, "notes": ["Spin–orbit coupling is left out, which can move the gradients at and beside Pt and Bi. In our tests it moved some heavy elements' by next to nothing, and Bi's in Bi₂Se₃ by over half.", "We haven't compared a gradient at Pt with measurement, so the known error doesn't cover it."], "caution": "Some of these results are doubtful; see the notes after them.", "structure": {"cell": {"a": 7.263, "c": 6.29}, "sites": [["Ba", "2d", "1/3", "2/3", 0.2138], ["Pt", "1a", 0, 0, 0], ["Bi", "6i", 0.1728, 0.8272, 0.7127]], "relaxed_in": "r²SCAN+rVV10", "starting_structure": "a calculated one from the Alexandria database"}, "values": {"sites": {"Ba": {"Vzz_1e21_V_per_m2": 3.2, "asymmetry": 0.0, "isotope": "137Ba", "quadrupole_coupling_size_MHz": 18.3, "highest_NQR_line_MHz": 9.14}, "Pt": {"Vzz_1e21_V_per_m2": -5.92, "asymmetry": 0.0}, "Bi": {"Vzz_1e21_V_per_m2": 34.3, "asymmetry": 0.87, "Vzz_axis": "at 62° to its shortest bond (to Pt)", "isotope": "209Bi", "quadrupole_coupling_size_MHz": 350, "highest_NQR_line_MHz": 54.6}}}, "ground_state": {"method": "r²SCAN+rVV10", "program": "dft", "energy_above_hull_meV_per_atom": 97, "magnetic_order": "none"}, "notes_on_the_results": {"notes": ["The gradients are for atoms at rest. Vzz is the tensor's principal value of largest size. A coupling is the size of eQVzz/h, for the isotope's tabulated quadrupole moment Q (Stone, IAEA, INDC(NDS)-0833, 2021, and for Bi arXiv:2503.19488).", "By Löwdin's projections in the DFT code, Bi's p orbital along the axis of Vzz holds 0.98 electrons, and the two across it 1.12 each on average. These counts move charge from anions to cations, so they compare only between sites with like neighbours, and to about 0.03 electron. In our tests an imbalance of under 0.2 electron followed the gradient poorly.", "The gradient at Pt is what is left of large parts that cancel.", "At Ba and Pt, a coarser mesh of k-points may change the gradient by up to a quarter, or by 0.04 × 10²¹ V/m² where it is small.", "Where the asymmetry is near 1, Vzz's sign and axis say little."]}, "run_times": {"this_property": ["r²SCAN+rVV10 single point with electric field gradients (9 atoms, 1,440 k-points): 68 s on 4 vCPUs (Intel Xeon).", "r²SCAN+rVV10 single point with electric field gradients on a coarser k-mesh as a check (9 atoms, 750 k-points): 31 s on 4 vCPUs (Intel Xeon).", "r²SCAN+rVV10 single point (9 atoms, 384 k-points): 13 s on 16 vCPUs (AMD EPYC).", "Together these used 10 vCPU-minutes."]}}